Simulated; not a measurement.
{"formula": "Ra2I3Br", "space_group": "C2/m", "property": "relaxed structure and formation energy", "method": {"name": "r²SCAN+rVV10", "program": "our DFT code", "known_error": "On compounds with a large volume per atom in our tests, it missed measured formation enthalpies by 0.06 eV per atom and volumes by 1.7% on average."}, "notes": ["A learned potential took the relaxation's first steps, and DFT finished it. No distortion of lower symmetry was looked for, except any that an order of spins or orbitals brings, so the crystal may be unstable against one.", "The values with spin–orbit coupling rest on a further run, with no atom moved. All the others leave it out. In our tests on six compounds, our DFT code and VASP differed by 0.01 eV per atom on average in the coupling's effect on the formation energy.", "The hull is built from a list of measured and predicted phases of these elements, in the same method. Most of those were relaxed by a learned potential and then loosely by DFT, which in a few left the potential's cell as it was.", "A label such as Ra1 counts that element's sites, in the structure's order.", "The formation energy is relative to bcc Ra, solid I₂ and solid Br₂.", "Nearly all the compounds of Ra from which the hull is built are copies of like elements' compounds, so a missing competing phase is likelier than usual.", "Radium has no stable isotope, so this crystal is radioactive.", "The gap of a halide in r²SCAN+rVV10 is typically 25 to 35% too narrow, by our tests.", "With spin–orbit coupling a gap in r²SCAN+rVV10 is usually too narrow, so it needn't be nearer the real one than the gap without."], "caution": "Some of these results are doubtful; see the notes after them.", "values": {"formation_energy_eV_per_atom": -2.133, "energy_above_hull_meV_per_atom": 65, "cohesive_energy_eV_per_atom": 3.66, "band_gap_eV": 4.22, "gap_is_direct": false, "least_direct_gap_eV": 4.32, "density_g_per_cm3": 5.33, "volume_Å3_per_atom": 47.4, "magnetic_order": "none", "formation_energy_with_spin_orbit_eV_per_atom": -2.117, "band_gap_with_spin_orbit_eV": 4.1, "least_direct_gap_with_spin_orbit_eV": 4.1, "dimensions_of_bonding": 3, "is_polar": false, "nearest_neighbours_Å": {"Ra–Br": 3.41, "Ra–I": 3.54}, "neighbours": {"Ra1": "2 Br at 3.41 and 3.43 Å and 6 I (2 at 3.59, 2 at 3.61 and 2 at 3.72 Å) [RaBr₂I₆ cube]", "Ra2": "6 I at 3.54 to 3.69 Å and 2 Br at 3.56 Å [RaI₆Br₂ cube]", "I1": "4 Ra (2 at 3.61, 1 at 3.66 and 1 at 3.72 Å)", "I2": "4 Ra (1 at 3.54, 2 at 3.61 and 1 at 3.72 Å)", "I3": "4 Ra (1 at 3.54, 2 at 3.59 and 1 at 3.69 Å)", "Br": "4 Ra (1 at 3.41, 1 at 3.43 and 2 at 3.56 Å)"}, "lowest_mixture_of_other_formulas": [{"formula": "RaI2", "space_group": "Pnma", "share_of_atoms": 0.5, "formation_energy_eV_per_atom": -2.064, "structure_is_by_analogy": true}, {"formula": "RaIBr", "space_group": "Pnma", "share_of_atoms": 0.5, "formation_energy_eV_per_atom": -2.333, "structure_is_by_analogy": true}], "energy_above_that_mixture_meV_per_atom": 65}, "structure": {"cell": {"a": 19.439, "b": 5.852, "c": 10.158, "beta": 100.11}, "sites": [["Ra", "4i", 0.1165, 0, 0.3827], ["Ra", "4i", 0.3755, 0, 0.1327], ["I", "4i", 0.1841, 0, 0.0617], ["I", "4i", 0.3106, 0, 0.4371], ["I", "4i", 0.4395, 0, 0.8112], ["Br", "4i", 0.0628, 0, 0.6849]], "relaxed_in": "r²SCAN+rVV10", "before_relaxation": {"source": "a guess, made by putting other elements into another crystal's structure, with its cell estimated from like compounds, by learned potentials and a fit to DFT's volumes", "space_group": "C2/m", "cell": {"a": 20.015, "b": 5.279, "c": 13.344, "beta": 116.36}, "sites": [["Ra", "4i", 0.1138, 0, 0.4328], ["Ra", "4i", 0.3583, 0, 0.1679], ["I", "4i", 0.1596, 0, 0.0212], ["I", "4i", 0.2785, 0, 0.3791], ["I", "4i", 0.4433, 0, 0.7657], ["Br", "4i", 0.0734, 0, 0.6571]]}}, "notes_on_the_results": {"notes": ["The crystal's relaxation moved far from the starting structure.", "Through its 6 I and 2 Br, each Ra shares edges with 12 Ra.", "No moments survive from a start with parallel spins.", "The band gap is indirect, from the zone-boundary point k = (1, 0, 0) to Γ. The least direct gap lies at the zone-boundary point k = (1, 0, 0). Here k is in the reciprocal axes of the conventional cell."]}, "run_times": {"relaxation_and_ground_state": ["The learned potential PET-MAD, first guess at the structure, which DFT may not use (12 atoms): 15 s on 4 vCPUs (AMD EPYC).", "Our DFT code, r²SCAN+rVV10 single point (12 atoms, 24 k-points, spin-polarised): 41 s on 16 vCPUs (Intel Xeon).", "Our DFT code, r²SCAN+rVV10 single point (12 atoms, 12 k-points): 64 s on 4 vCPUs (Intel Xeon).", "Our DFT code, r²SCAN+rVV10 relaxation, 3 runs (12 atoms): from 33 s (16 k-points, 2 steps) to 6.1 min (24 k-points, 19 steps) on 16 vCPUs (Intel Xeon), summing to 7.7 min.", "Our DFT code, r²SCAN+rVV10 single point with band energies, 2 runs (12 atoms, 16 k-points): 22 s (bands at 18 k-points) and 38 s (bands at 53 k-points) on 16 vCPUs (Intel Xeon).", "Our DFT code, r²SCAN+rVV10+SOC single point with band energies, 2 runs (12 atoms, 12 k-points): 2.6 min (bands at 9 k-points) and 35 min (with a search for the band edges over many further k-points) on 16 vCPUs (Intel Xeon).", "Together these used 13 vCPU-hours."]}}